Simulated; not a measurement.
{"formula": "MnH10C8O12", "space_group": "P-1", "property": "effective masses", "method": {"name": "r²SCAN+U+rVV10 without spin–orbit coupling or phonons, as the bare bands' conductivity masses, averaged over each edge's carriers at 300 K", "program": "The DFT code and BoltzTraP2 26.3.1"}, "notes": ["A carrier's mass is the harmonic mean over directions.", "The distance to the next band is the least at one k-point, among the states within 0.1 eV of the edge.", "A density-of-states mass is that of one band with both spins which would hold as many carriers.", "The moments are held in their order, which a real crystal may have lost at 300 K. Another order, even of nearly the same energy, can halve or double a heavy mass.", "Values are capped at 50 mₑ. A heavier mass is only rough, and the interpolation's noise can make it far too light.", "These masses can depend strongly on the U, and with the same U two codes differed by a quarter in one of our tests. Real carriers in such a crystal may hop as small polarons, which are left out.", "Coordinates of k are in the reciprocal axes of the conventional cell.", "The remaining notes are on the crystal's structure and ground state.", "In our tests on oxides of divalent Mn or Ni, the gap in r²SCAN with a U was mostly too narrow, by up to 1.8 eV.", "r²SCAN+U+rVV10 can choose the wrong magnetic order, or give one to a crystal that really has none."], "caution": "Some of these results are doubtful; see the notes after them.", "structure": {"cell": {"a": 5.072, "b": 7.317, "c": 8.834, "alpha": 65.34, "beta": 76.58, "gamma": 75.24}, "sites": [["Mn", "1a", 0, 0, 0], ["H", "1b", 0, 0, 0.5], ["H", "1g", 0, 0.5, 0.5], ["H", "2i", 0.088, 0.3886, 0.8602], ["H", "2i", 0.1834, 0.2996, 0.0369], ["H", "2i", 0.2402, 0.823, 0.2842], ["H", "2i", 0.4692, 0.7747, 0.1441], ["C", "2i", 0.3285, 0.3148, 0.2833], ["C", "2i", 0.3692, 0.3325, 0.4359], ["C", "2i", 0.3654, 0.7984, 0.5661], ["C", "2i", 0.4, 0.822, 0.7159], ["O", "2i", 0.1421, 0.3764, 0.1953], ["O", "2i", 0.1934, 0.2664, 0.9373], ["O", "2i", 0.1828, 0.8744, 0.4678], ["O", "2i", 0.2276, 0.4157, 0.5356], ["O", "2i", 0.2698, 0.9246, 0.7995], ["O", "2i", 0.2689, 0.7992, 0.1801]], "relaxed_in": "r²SCAN+U+rVV10 (U = 1.7 eV on Mn)", "starting_structure": "a measured one from the Crystallography Open Database"}, "values": {"electron_mass_mₑ": 3.2, "electron_masses_by_direction_mₑ": {"along a": 1.1, "at 2° from the normal to the ac plane": 33, "at 14° from c": "over 50"}, "electron_mass_within_layers_mₑ": 3.3, "electron_density_of_states_mass_mₑ": 6.2, "effective_density_of_conduction_states_at_300_K_per_cm3": 3.9e+20, "conduction_bottom_at": "zone-boundary point k = (0.5, 0, 0.5)", "distance_to_the_next_conduction_band_of_its_spin_eV": 0.27, "distance_to_the_conduction_bottom_of_the_other_spin_eV": 0.0, "hole_mass_mₑ": 8.7, "hole_masses_by_direction_mₑ": {"at 17° from a": 4.0, "at 13° from [10−1]": 16, "at 13° from the normal to the ac plane": 30}, "hole_mass_within_layers_mₑ": 8.0, "hole_density_of_states_mass_mₑ": 6.1, "effective_density_of_valence_states_at_300_K_per_cm3": 3.8e+20, "valence_top_at": "zone-boundary point k = (0, 0.5, 0.5)", "distance_to_the_next_valence_band_of_its_spin_eV": 0.19, "distance_to_the_valence_top_of_the_other_spin_eV": 0.35}, "ground_state": {"method": "r²SCAN+U+rVV10", "program": "dft", "energy_above_hull_meV_per_atom": 197, "magnetic_order": "ferromagnetic", "kind_of_order_is_decided_in_this_method": false}, "notes_on_the_results": {"notes": ["Electrons, whose edge lies at the zone-boundary point k = (0.5, 0, 0.5): 1.13 mₑ along a, 32.6 at 2° from the normal to the ac plane and 85 at 14° from c, with a harmonic mean of 3.24. Within the layers the mass runs from 1.70 mₑ at 31° from the normal to the bc plane to 83 at 17° from c, with a harmonic mean of 3.33, or 3.28 with the heavier counted as 50. Their density-of-states mass, that of one band with both spins which would hold as many carriers as all their valleys do, is 6.22 mₑ. At the edge's own wavevector, the next band of its spin lies 0.45 eV higher. Among the states within 0.1 eV of the edge, that vertical distance falls to about 0.27 eV. The other spin's edge lies at about the same level.", "The remaining notes are on the crystal's structure and ground state.", "Its volume ends 6% smaller than in the measured structure from which it began. The calculation leaves out thermal and zero-point expansion.", "The magnetic order is undecided, since the lowest states are too close to rank with confidence.", "The gap depends on the order: in r²SCAN+U+rVV10 and on the same k-points, another state, with opposed spins and no net moment, has a gap that is 0.07 eV wider."], "on_the_method": {"known_error": "We have no test on magnets or on bands as narrow as its electrons' and holes', whose masses depend strongly on the functional and the U, and whose real carriers often hop as small polarons."}}, "run_times": {"this_property": ["r²SCAN+U+rVV10 single point with band energies, 6 runs (31 atoms, 160 k-points, spin-polarised): from 26 s (bands at 1 k-point) to 64 s (bands at 320 k-points) on 16 vCPUs (AMD EPYC), summing to 4.5 min.", "BoltzTraP2, band interpolation and Boltzmann transport (31 atoms, 9 bands, 624 irreducible k-points): 7 s on 4 vCPUs (AMD EPYC).", "Together these used 72 vCPU-minutes."]}}